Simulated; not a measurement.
{"formula": "CuBSeS", "space_group": "Cc", "property": "point defect", "of": {"defect": "Cu vacancy"}, "method": {"name": "DD-RSH-CAM supercell at one k-point, with the atoms held where r²SCAN left them after a search in PBEsol, and corrected for its size", "program": "VASP 6.6.1, with our DFT code for the band gap and the permittivities, and pydefect 0.10.1 for the correction"}, "notes": ["Charges from +1 to −1 were calculated, in a supercell of 64 atoms whose images lie 10.3 Å apart. There, at one mean-value k-point, away from Γ, VASP relaxed six defect structures with PBEsol, and then, with r²SCAN, the best at each charge that the defect held. A relaxation stops, often at its first step in the second functional, once it is predicted to gain under 4 meV more in the first or 8 meV in the second, and that gain is counted. One that runs out of steps may have up to 50 meV left. The size correction (after Kumagai and Oba) uses a static permittivity of 9.3 to 9.8 by axis.", "A shallow level's depth isn't the hybrid's own, since the model takes its mass and permittivity from the study in r²SCAN.", "The remaining notes are on the crystal's structure and ground state.", "r²SCAN puts Cu's and Ag's filled d levels too high, so such a compound's gap is typically 0.6 to 1.1 eV too narrow, and can close."], "caution": "Some of these results are doubtful; see the notes after them.", "values": {"host_band_gap_eV": 2.68, "stable_charges": [0, -1], "transition_levels": [{"charges": "0/-1", "above_valence_band_eV": 0.07, "below_conduction_band_eV": 2.61, "kind": "shallow acceptor"}]}, "structure": {"cell": {"a": 7.272, "b": 7.272, "c": 5.846, "beta": 127.08}, "sites": [["Cu", "4a", 0, 0.137, 0], ["B", "4a", 0.0228, 0.385, 0.5011], ["Se", "4a", 0.165, 0.1479, 0.7502], ["S", "4a", 0.1161, 0.4019, 0.2516]], "relaxed_in": "r²SCAN", "starting_structure": "a calculated one from the Open Quantum Materials Database"}, "ground_state": {"method": "r²SCAN", "program": "our DFT code", "energy_above_hull_meV_per_atom": 35, "magnetic_order": "none"}, "notes_on_the_results": {"notes": ["VASP then ran DD-RSH-CAM on two of the defect's structures and on the perfect cell, with the atoms held. Those are the states that were stable in r²SCAN or might become so, and the hybrid hasn't tested any other charge. The valence-band top is the perfect cell's highest level, moved by r²SCAN's step from its k-point to the true top, and the gap of 2.7 eV is DD-RSH-CAM's by our DFT code. DD-RSH-CAM's share of exact exchange falls from 100% at short range to 12% at long range, which is the inverse of the crystal's electronic permittivity, and is half way between at 0.4 Å. In our tests DD-RSH-CAM gives Cu₂O its measured gap, but makes those of CuCl, CuBr and CuI 0.5 to 0.8 eV too wide.", "As the Fermi level rises through the gap, the defect's charge goes from 0 to −1. (0/−1) is shallow: no deeper state of its hole was found, and a hydrogen-like model with a calculated band mass of 0.44 free-electron masses binds it by roughly 0.066 eV. No positive state was found to be stable in the gap.", "Counting from the valence-band top, the study from r²SCAN's energies, in HSE06's gap of 2.4 eV, has (0/−1) shallow, about 0.066 eV from the valence-band top by a hydrogen-like model.", "At a charge of −1, its 2 nearest S (at first 2.26 Å away) move about 0.05 Å inwards, and its 2 nearest Se (at first 2.39 Å away) move about 0.1 Å inwards.", "In DD-RSH-CAM some of the charge is in a band at a charge of 0, so that state is left out.", "These further numbers aren't settled. A state at a charge of 0 isn't counted, since some of the charge is in a band. If it is counted, then by DD-RSH-CAM's own states, at 0 and −1, (0/−1) lies 0.16 eV above the valence-band top. The energy of so spread a hole depends on the cell. At its one k-point, the perfect crystal's highest filled level lies 0.23 eV below the valence-band top, and the hole gains up to 0.22 eV by exchange with itself."], "on_the_method": {"known_error": "This sort of defect wasn't checked systematically, but donors' levels deeper than 0.1 eV were 0.4 eV from measured ones on average, and anion vacancies' 0.2 eV."}}, "run_times": {"this_property": ["Our DFT code, r²SCAN DFPT permittivity and Born charges with their ground state (8 atoms, 120 k-points, further k-points of its own for the field's response): 25 s on 16 vCPUs (AMD EPYC).", "Our DFT code, RPA@r²SCAN dielectric matrix at one q-point with its ground state (8 atoms, 9 k-points, 1,107 empty bands, 150 eV screening cutoff): 44 s on 16 vCPUs (Intel Xeon).", "Our DFT code, DD-RSH-CAM single point (8 atoms, 75 k-points): 29 s on 16 vCPUs (AMD EPYC).", "Our DFT code, DD-RSH-CAM's screened stand-in single point with band energies (8 atoms, 75 k-points, bands at 2 k-points): 59 s on 16 vCPUs (AMD EPYC).", "Our DFT code, r²SCAN single point (8 atoms, 75 k-points): 12 s on 4 vCPUs (AMD EPYC).", "Our DFT code, HSE06 single point with band energies (8 atoms, 75 k-points, bands at 2 k-points): 49 s on 16 vCPUs (AMD EPYC).", "Our DFT code, r²SCAN single point with band energies (8 atoms, 150 k-points, bands at 4 k-points): 15 s on 4 vCPUs (AMD EPYC).", "Our DFT code, r²SCAN DFPT Γ-point phonons, permittivity and Born charges with their ground state (8 atoms, 120 k-points, further k-points of its own for the field's response): 44 s on 16 vCPUs (AMD EPYC).", "pydefect, finite-size charge corrections, 6 runs: 2 to 3 s each on 4 vCPUs, summing to 15 s.", "Its runs, timed or not, include those on the perfect crystal, and the semilocal search for the defect's structures."]}}